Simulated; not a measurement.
{"formula": "RbLiTcBr6", "space_group": "P-31c", "property": "orbital make-up of the electronic states", "method": {"name": "r²SCAN+rVV10, with Löwdin's projections of the states", "program": "our DFT code", "known_error": "In our tests on 61 crystals, our DFT code and VASP agreed within 0.05 eV on a centre and 1 point on a share nine times in ten, but another choice of orbitals often changes a share by 10 to 60% of itself, and typically moves a centre by 0.1 eV, or by 0.3 for an early metal's d and 0.7 for a metal's p."}, "notes": ["Our DFT code projects the states on free atoms' orbitals, made orthogonal by Löwdin's method, and our own script averages over energy, so counts and shares are approximate.", "A shell's centre is the mean energy of the middle 80% of its filled states, over all its element's atoms, and its marks are the means around their 10% and 90% points. Its count includes its share of the bonds, so a formally empty shell has one too.", "Energies are from the valence-band top, and states are counted down to −12 eV, or −17 for Rb 4p and Br 4p. A shell may have gaps between its marks, so its centre is a mean and needn't be a level. Weight in a distant band can pull a mark far out, and the centre too.", "The shares of the highest filled and the lowest empty state are means over any states that are degenerate with them. Those within 0.3 eV can differ, since a flatter band nearby can outweigh that state.", "The rest of the states lies in shells that aren't named, such as most elements' outer s, or in no orbital, as between the atoms. Most metals' empty p shells aren't projected on, so their neighbours' counts and shares take in part of that weight.", "These states are calculated without spin–orbit coupling, which would split Br 4p and Rb 4p.", "The remaining notes are on the crystal's structure and ground state.", "Without a U, the gap in r²SCAN+rVV10 of a compound with moments on an open d shell can be several times too narrow.", "r²SCAN+rVV10 can choose the wrong magnetic order, or give one to a crystal that really has none."], "structure": {"cell": {"a": 6.733, "c": 15.089}, "sites": [["Rb", "2b", 0, 0, 0], ["Li", "2c", "1/3", "2/3", 0.25], ["Tc", "2d", "2/3", "1/3", 0.25], ["Br", "12i", 0.0184, 0.3729, 0.6531]], "relaxed_in": "r²SCAN+rVV10", "starting_structure": "a calculated one from the Alexandria database"}, "values": {"filled_shells": {"Rb 4p": {"electrons_per_atom": 6.0, "centre_eV": -9.43, "lower_mark_eV": -9.5, "upper_mark_eV": -9.4}, "Tc 4d": {"electrons_per_atom": 5.3, "centre_eV": -2.63, "lower_mark_eV": -3.7, "upper_mark_eV": -0.2}, "Br 4p": {"electrons_per_atom": 5.4, "centre_eV": -1.59, "lower_mark_eV": -3.5, "upper_mark_eV": -0.3}}, "shares_within_0.3_eV_of_the_valence_band_top_percent": {"Br 4p": 78, "Tc 4d": 21, "the rest": 1}, "shares_within_0.3_eV_of_the_conduction_band_bottom_percent": {"Tc 4d": 78, "Br 4p": 19, "the rest": 3}, "shares_of_the_highest_filled_state_percent": {"Br 4p": 74, "Tc 4d": 26, "the rest": 1}, "shares_of_the_lowest_empty_state_percent": {"Tc 4d": 81, "Br 4p": 16, "the rest": 3}}, "ground_state": {"method": "r²SCAN+rVV10", "program": "our DFT code", "energy_above_hull_meV_per_atom": 70, "magnetic_order": "antiferromagnetic"}, "notes_on_the_results": {"notes": ["The highest energy at which Rb 4p holds most of the states is −9.36 eV, and the next band begins 5.45 eV above that."]}, "run_times": {"this_property": ["Our DFT code, r²SCAN+rVV10 single point with density of states (36 atoms, 36 k-points, 180-point k-mesh for the density of states, spin-polarised): 7.5 min on 16 vCPUs (Intel Xeon)."]}}